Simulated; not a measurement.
{"formula": "Zr3InN", "space_group": "Cmcm", "property": "electron–phonon coupling and superconductivity", "method": {"name": "Harmonic phonons and their coupling to the electrons by linear response in r²SCAN, without spin–orbit coupling, and then the isotropic Eliashberg equations, with an assumed μ* of 0.13, the conventional value (arXiv:cond-mat/9604124), which we take at the phonons' root mean square energy", "program": "dft", "known_error": "In our tests on 39 superconductors it gave 0.3 to 5.5 times the measured transition temperature, and typically 1.3 times, on 20 its λ was typically 1.5 times the value inferred from experiment, and a few metals that hardly superconduct, or don't, got transitions of up to 12 K."}, "notes": ["The mesh of phonons stands for a supercell 12 Å wide. The electrons' smearing of 0.4 eV, with which the phonons were calculated, can hide a weak charge-density wave. For the sums over the Fermi surface, the phonons and their coupling were interpolated onto a much denser mesh.", "A transition temperature of zero means that none was found down to 0.1 K."], "caution": "Some of these results are doubtful; see the notes after them.", "values": {"electron_phonon_coupling_lambda": 0.34, "lambda_by_the_element_that_moves": {"Zr": 0.22, "In": 0.09, "N": 0.03}, "three_lowest_branches_share_of_lambda_percent": 19, "most_strongly_coupled_share_of_the_zone_that_gives_half_of_lambda_percent": 42, "superconducting_temperature_K": 0.0, "superconducting_temperature_at_other_mu_star_K": {"0.10": 0.31, "0.16": 0}, "superconducting_temperature_anisotropic_K": 0.0, "sommerfeld_coefficient_with_phonon_enhancement_mJ_per_K2_per_mol_of_formula_units": 7.3, "states_of_both_spins_at_fermi_level_per_eV_per_atom": 0.46, "plasma_energy_eV": 3.6, "root_mean_square_fermi_speed_1e6_m_per_s": 0.44, "coupling_weighted_logarithmic_mean_phonon_energy_meV": 19, "coupling_weighted_root_mean_square_phonon_energy_meV": 26, "lambda_times_mean_square_phonon_energy_meV2": 230, "phonon_energy_below_which_half_of_lambda_lies_meV": 19, "highest_phonon_energy_meV": 64}, "structure": {"cell": {"a": 3.383, "b": 11.928, "c": 9.188}, "sites": [["Zr", "4c", 0, 0.0367, 0.25], ["Zr", "8f", 0, 0.379, 0.0372], ["In", "4c", 0, 0.7475, 0.25], ["N", "4a", 0, 0, 0]], "relaxed_in": "r²SCAN", "starting_structure": "a calculated one, made by putting other elements into a structure from the Materials Project or the Crystallography Open Database and relaxing it with the learned potential PET-OMat"}, "ground_state": {"method": "r²SCAN", "program": "dft", "energy_above_hull_meV_per_atom": 0, "magnetic_order": "none"}, "notes_on_the_results": {"notes": ["With an eighth of the points on the mesh for the Fermi surface, λ comes out 1% lower. The full mesh's density of states is within 3% of the converged one. The phonons' own mesh wasn't refined. At q = (0, 0, 0.5), q = (0, 1, 0), q = (0.5, 0.5, 0) and q = (0.5, 0.5, 0.5) in the reciprocal axes of the cell that is given, where a distortion would double the primitive cell, the phonons are merely interpolated, so an instability there could be missed.", "The remaining notes are on the crystal's structure and ground state.", "Learned potentials relaxed some other structures of this formula and put them higher, and DFT didn't calculate them, so one may still be lower."]}, "run_times": {"this_property": ["r²SCAN single point, 2 runs (10 atoms): 10 s (81 k-points) and 23 s (576 k-points) on 4 vCPUs (Intel Xeon).", "r²SCAN relaxation (10 atoms, 192 k-points, 5 steps): 13 s on 4 vCPUs (Intel Xeon 6975P-C).", "r²SCAN DFPT electron–phonon coupling with its ground state, Boltzmann resistivity and Eliashberg equations (10 atoms, 270 k-points, 10-point q-mesh, 5,120-point fine k- and q-mesh): 69 min on 60 vCPUs (Intel Xeon).", "Together these used 69 vCPU-hours."]}}